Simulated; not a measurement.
{"formula": "Ca2MnSbO6", "space_group": "P-1", "property": "relaxed structure and formation energy", "method": {"name": "r²SCAN+U (U = 1.7 eV on Mn)", "program": "dft", "known_error": "On oxides and halides with a U in our tests, it missed measured formation enthalpies by 0.03 eV per atom and volumes by 1% on average. Its competing phases and elements may have used any of our builds. Put on one zero, their energies agreed within 0.13 meV per atom in nine of ten, but about one magnetic run in fifty ended in another state."}, "notes": ["A learned potential took the relaxation's first steps, and DFT finished it. No distortion of lower symmetry was looked for, except any that an order of spins or orbitals brings, so the crystal may be unstable against one.", "The values with spin–orbit coupling rest on a further run, with no atom moved and the spins started along c. All the others leave it out.", "The hull is built from a list of measured and predicted phases of these elements, in the same method. Most of those were relaxed by a learned potential and then loosely by DFT, which in a few left the potential's cell as it was.", "The energies of the metals with a U, and of O₂, F₂ and Cl₂, each have a shift that is fitted to measured formation enthalpies.", "A label such as Ca1 counts that element's sites, in the structure's order.", "The formation energy is relative to fcc Ca, Mn's fitted energy, rhombohedral Sb and O₂'s fitted energy.", "The relaxed crystal is itself among the listed phases, one from the Materials Project.", "Its gap is called direct or indirect in the zone of the magnetic cell, which is twice as large as the crystal's primitive cell and folds its bands.", "In our tests on oxides, the gap in r²SCAN with a U missed measured ones by 0.5 eV on average, and was about as often too wide as too narrow.", "r²SCAN+U can choose the wrong magnetic order, or give one to a crystal that really has none."], "caution": "Some of these results are doubtful; see the notes after them.", "structure": {"cell": {"a": 5.502, "b": 5.644, "c": 7.573, "alpha": 89.55, "beta": 89.63, "gamma": 85.88}, "sites": [["Ca", "2i", 0.0021, 0.5518, 0.2498], ["Ca", "2i", 0.4838, 0.0514, 0.249], ["Mn", "1a", 0, 0, 0], ["Mn", "1h", 0.5, 0.5, 0.5], ["Sb", "1b", 0, 0, 0.5], ["Sb", "1e", 0.5, 0.5, 0], ["O", "2i", 0.0935, 0.0288, 0.7537], ["O", "2i", 0.184, 0.2772, 0.4508], ["O", "2i", 0.219, 0.3143, 0.0438], ["O", "2i", 0.2961, 0.802, 0.0469], ["O", "2i", 0.3027, 0.7921, 0.4493], ["O", "2i", 0.4085, 0.5343, 0.7455]], "relaxed_in": "r²SCAN+U (U = 1.7 eV on Mn)", "before_relaxation": {"source": "a calculated one from the Materials Project", "space_group": "P-1", "cell": {"a": 5.562, "b": 5.716, "c": 7.679, "alpha": 89.49, "beta": 89.53, "gamma": 86.03}, "sites": [["Ca", "2i", 0.0022, 0.5524, 0.2506], ["Ca", "2i", 0.4838, 0.0531, 0.2484], ["Mn", "1a", 0, 0, 0], ["Mn", "1h", 0.5, 0.5, 0.5], ["Sb", "1b", 0, 0, 0.5], ["Sb", "1e", 0.5, 0.5, 0], ["O", "2i", 0.0954, 0.0326, 0.7532], ["O", "2i", 0.1828, 0.2789, 0.4499], ["O", "2i", 0.2176, 0.3154, 0.0469], ["O", "2i", 0.2992, 0.804, 0.0468], ["O", "2i", 0.3047, 0.7946, 0.4485], ["O", "2i", 0.405, 0.5351, 0.7459]]}}, "values": {"formation_energy_eV_per_atom": -2.543, "energy_above_hull_meV_per_atom": 0, "band_gap_eV": 1.44, "gap_is_direct": false, "least_direct_gap_eV": 1.47, "density_g_per_cm3": 5.0, "volume_Å3_per_atom": 11.73, "magnetic_order": "antiferromagnetic", "kind_of_order_is_decided_in_this_method": true, "net_moment_μB_per_formula_unit": 0.0, "formation_energy_with_spin_orbit_eV_per_atom": -2.539, "band_gap_with_spin_orbit_eV": 1.44, "dimensions_of_bonding": 3, "is_polar": false, "nearest_neighbours_Å": {"Mn–O": 1.93, "Sb–O": 1.95, "Ca–O": 2.33}, "neighbours": {"Ca1 and Ca2": "8 O at 2.33 to 2.76 Å [more O from 3.24 Å]", "Mn1 and Mn2": "6 O (4 at 1.93 to 1.94 and 2 at 2.24 to 2.25 Å) [MnO₆ octahedron, uneven bonds, angles 86 to 94°]", "Sb1 and Sb2": "6 O at 1.95 to 2.00 Å [SbO₆ octahedron]", "O1 and O6": "1 Mn at 1.93 to 1.94 Å, 1 Sb at 2.00 Å (Mn–O–Sb 148 to 149°) and 2 Ca at 2.34 to 2.45 Å", "O2 and O3": "1 Sb at 1.95 to 1.96 Å, 1 Mn at 2.24 to 2.25 Å and 3 Ca at 2.33 to 2.64 Å", "O4 and O5": "1 Mn at 1.94 Å, 1 Sb at 2.00 Å (Mn–O–Sb 148°) and 3 Ca (1 at 2.36 to 2.38 and 2 at 2.69 to 2.76 Å)"}, "shortest_distances_of_other_pairs_Å": {"Ca–Mn": 3.15, "Ca–Sb": 3.15, "Ca–Ca": 3.73, "Mn–Sb": 3.79}, "lowest_mixture_of_other_formulas": [{"formula": "Ca2Sb2O7", "space_group": "Imma", "share_of_atoms": 0.55, "formation_energy_eV_per_atom": -2.454, "structure_is_from": "the Materials Project"}, {"formula": "CaMn2O4", "space_group": "Pbcm", "share_of_atoms": 0.35, "formation_energy_eV_per_atom": -2.469}, {"formula": "CaO", "space_group": "Fm-3m", "share_of_atoms": 0.1, "formation_energy_eV_per_atom": -3.293, "structure_is_from": "the Materials Project"}], "energy_above_that_mixture_meV_per_atom": 0}, "notes_on_the_results": {"notes": ["Through its 8 O, each Ca shares faces with 1 Mn and 1 Sb, edges with 4 Ca, 2 Mn and 2 Sb, and corners with 6 Ca, 1 Mn and 1 Sb. Through its 6 O, each Mn shares faces with 2 Ca, edges with 4 Ca, and corners with 2 Ca and 6 Sb. Through its 6 O, each Sb shares faces with 2 Ca, edges with 4 Ca, and corners with 2 Ca and 6 Mn.", "Another structure of this formula, one from the Materials Project in space group P2_1/c, lies 8 meV per atom above the crystal.", "Another structure of this formula, one from the Materials Project in space group P2_1/m, lies 14 meV per atom above the crystal.", "Occupations of the d shells' natural orbitals, out of 1 for each spin, with U = 1.7 eV on Mn: Mn1, majority 1.00 × 2, 0.99, 0.98, 0.44 and minority 0.24, 0.14, 0.10, 0.07 × 2; Mn2, majority 1.00 × 2, 0.99, 0.98, 0.44 and minority 0.24, 0.14, 0.09, 0.07 × 2.", "The electrons with a U may settle in several states, and this is the lowest that a search found in this cell."]}, "run_times": {"relaxation_and_ground_state": ["The learned potential PET-OMat, first guess at the structure, which DFT may not use (20 atoms): 10 s on 4 vCPUs (AMD EPYC).", "r²SCAN+U single point, 22 runs (spin-polarised): from 6 s (20 atoms, 48 k-points, light settings) to 43 s (40 atoms, 90 k-points) on 16 vCPUs (AMD EPYC), summing to 5.5 min.", "r²SCAN+U search for the lowest filling of the orbitals (20 atoms, 12 k-points, spin-polarised, light settings): 17 s on 4 vCPUs (AMD EPYC).", "r²SCAN+U search for the lowest filling of the orbitals (40 atoms, 8 k-points, spin-polarised, light settings): 10 s on 16 vCPUs (AMD EPYC).", "r²SCAN+U relaxation (20 atoms, 36 k-points, spin-polarised, 6 steps): 20 s on 16 vCPUs (AMD EPYC).", "r²SCAN+U single point with band energies, 3 runs (40 atoms, spin-polarised): from 23 s (16 k-points, bands at 13 k-points) to 86 s (90 k-points, bands at 93 k-points) on 16 vCPUs (AMD EPYC), summing to 2.6 min.", "r²SCAN+U+SOC single point with band energies (40 atoms, 16 k-points, bands at 13 k-points): 76 s on 16 vCPUs (AMD EPYC).", "Together these used 2.7 vCPU-hours."]}}